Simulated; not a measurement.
{"series": "Loss of an alkene from X in ZnClX, in the gas", "what_changes": "the ligand X", "about": "These values are gathered from the members' own records, and the series may have further members that aren't given here. A pair of members is compared in the methods that have both. The methods disagree on it if two put it in opposite orders, each by more than any stated margin, and it's otherwise too close to tell if one is within that margin. Signs are counted likewise. A percentage is null where the mean size is within the margin. Agreement between methods doesn't show that they're right.", "quantities": [{"quantity": "the reaction's enthalpy at 298 K, in kJ/mol", "methods_and_checks": ["Single points, in Gaussian bases, on PBE0-D3(BJ) structures, with shared vibrational and spin–orbit terms. CCSD(T) is in a triple-zeta basis, with MP2's correction to quadruple zeta. A member may never have been made. The check that follows covers only the members that are marked as within it. On 16 measured enthalpies of reductive elimination (of H2, CH4, SiH4 or a halogen, mostly from groups 13 and 14), ωB97M-V is off by a mean of 11 kJ/mol (3.7%), and passes the marks that were set beforehand."], "members": [{"member": "ZnCl(NHEt) (X = NHEt, ethylamido)", "ωB97M-V": 60.6, "PBE0-D3(BJ)": 75.4, "r²SCAN-D4": 67.1, "ωB97M(2)": 64.1, "CCSD(T)": 61.7}, {"member": "ZnCl(NHiPr) (X = NHiPr, isopropylamido)", "ωB97M-V": 63.1, "PBE0-D3(BJ)": 74.1, "r²SCAN-D4": 67.6, "ωB97M(2)": 68.0, "CCSD(T)": 68.2}, {"member": "ZnCl(NHtBu) (X = NHtBu, tert-butylamido)", "ωB97M-V": 61.5, "PBE0-D3(BJ)": 68.1, "r²SCAN-D4": 63.1, "ωB97M(2)": 67.7, "CCSD(T)": 69.9}, {"member": "ZnCl(NEtMe) (X = NEtMe, ethylmethylamido)", "ωB97M-V": 82.7, "PBE0-D3(BJ)": 97.2, "r²SCAN-D4": 90.6, "ωB97M(2)": 86.9, "CCSD(T)": 84.5}, {"member": "ZnCl(NEt2) (X = NEt2, diethylamido)", "ωB97M-V": 82.7, "PBE0-D3(BJ)": 97.2, "r²SCAN-D4": 90.6, "ωB97M(2)": 86.7, "CCSD(T)": 84.1}, {"member": "ZnCl(NiPr2) (X = NiPr2, diisopropylamido)", "ωB97M-V": 75.8, "PBE0-D3(BJ)": 85.3, "r²SCAN-D4": 79.2, "ωB97M(2)": 81.2, "CCSD(T)": 81.9}, {"member": "ZnCl(OEt) (X = OEt, ethoxo)", "ωB97M-V": 48.9, "PBE0-D3(BJ)": 63.1, "r²SCAN-D4": 58.2, "ωB97M(2)": 51.6, "CCSD(T)": 48.9}, {"member": "ZnCl(OiPr) (X = OiPr, isopropoxo)", "ωB97M-V": 56.5, "PBE0-D3(BJ)": 66.6, "r²SCAN-D4": 64.0, "ωB97M(2)": 60.6, "CCSD(T)": 60.5}, {"member": "ZnCl(OtBu) (X = OtBu, tert-butoxo)", "ωB97M-V": 58.5, "PBE0-D3(BJ)": 63.9, "r²SCAN-D4": 63.6, "ωB97M(2)": 63.9, "CCSD(T)": 66.0}, {"member": "ZnCl(StBu) (X = StBu, tert-butanethiolato)", "ωB97M-V": 67.8, "PBE0-D3(BJ)": 76.9, "r²SCAN-D4": 70.9, "ωB97M(2)": 74.4, "CCSD(T)": 75.2}], "agreement": {"margin": 4.0, "all methods": {"on_each_member's_sign": {"agree": 10, "disagree": 0}, "on_each_pair's_order": {"agree": 28, "disagree": 2, "too_close_to_tell": 15}}, "PBE0-D3(BJ) against ωB97M-V": {"on_each_member's_sign": {"agree": 10, "disagree": 0}, "on_each_pair's_order": {"agree": 33, "disagree": 0, "too_close_to_tell": 12}, "mean_difference": 11.0, "mean_absolute_difference_as_percent_of_the_mean_size": 16.7, "mean_absolute_difference_in_changes_between_members_as_percent_of_their_mean_size": 30.5}, "r²SCAN-D4 against ωB97M-V": {"on_each_member's_sign": {"agree": 10, "disagree": 0}, "on_each_pair's_order": {"agree": 32, "disagree": 0, "too_close_to_tell": 13}, "mean_difference": 5.68, "mean_absolute_difference_as_percent_of_the_mean_size": 8.6, "mean_absolute_difference_in_changes_between_members_as_percent_of_their_mean_size": 22.7}, "ωB97M(2) against ωB97M-V": {"on_each_member's_sign": {"agree": 10, "disagree": 0}, "on_each_pair's_order": {"agree": 37, "disagree": 0, "too_close_to_tell": 8}, "mean_difference": 4.7, "mean_absolute_difference_as_percent_of_the_mean_size": 7.1, "mean_absolute_difference_in_changes_between_members_as_percent_of_their_mean_size": 11.0}, "CCSD(T) against ωB97M-V": {"on_each_member's_sign": {"agree": 10, "disagree": 0}, "on_each_pair's_order": {"agree": 34, "disagree": 0, "too_close_to_tell": 11}, "mean_difference": 4.28, "mean_absolute_difference_as_percent_of_the_mean_size": 6.5, "mean_absolute_difference_in_changes_between_members_as_percent_of_their_mean_size": 27.5}}}, {"quantity": "the saddle point's enthalpy over the separate reactants at 298 K, in kJ/mol", "methods_and_checks": ["Single points, in Gaussian bases, on PBE0-D3(BJ) structures, with shared vibrational and spin–orbit terms. CCSD(T) is in a triple-zeta basis, with MP2's correction to quadruple zeta. A member may never have been made. The check that follows covers only the members that are marked as within it. A check on 9 measured activation energies (of β-hydride elimination from alkyls of B, Al and Ga, and of the decay of SiH4, Si2H6 and GeH4) missed its marks, as only 5 gave a saddle in PBE0. With ωB97M-V added for such saddles, 9 of the same cases give one, and ωB97M-V is off by a mean of 10 kJ/mol (6.3%), and most on Si2H6, whose saddle lies under its products. Its changes between like molecules are 83% off, and too few are clear for a verdict."], "members": [{"member": "ZnCl(NHEt) (X = NHEt, ethylamido)", "ωB97M-V": 275.2, "PBE0-D3(BJ)": 256.3, "r²SCAN-D4": 248.5, "ωB97M(2)": 275.8, "CCSD(T)": 270.9}, {"member": "ZnCl(NHiPr) (X = NHiPr, isopropylamido)", "ωB97M-V": 277.0, "PBE0-D3(BJ)": 259.2, "r²SCAN-D4": 250.8, "ωB97M(2)": 278.1, "CCSD(T)": 273.4}, {"member": "ZnCl(NHtBu) (X = NHtBu, tert-butylamido)", "ωB97M-V": 279.8, "PBE0-D3(BJ)": 262.7, "r²SCAN-D4": 254.5, "ωB97M(2)": 282.1, "CCSD(T)": 278.3}, {"member": "ZnCl(NEtMe) (X = NEtMe, ethylmethylamido)", "ωB97M-V": 275.1, "PBE0-D3(BJ)": 260.2, "r²SCAN-D4": 252.2, "ωB97M(2)": 274.7, "CCSD(T)": 269.8}, {"member": "ZnCl(NEt2) (X = NEt2, diethylamido)", "ωB97M-V": 277.9, "PBE0-D3(BJ)": 263.6, "r²SCAN-D4": 256.8, "ωB97M(2)": 277.6, "CCSD(T)": 272.8}, {"member": "ZnCl(NiPr2) (X = NiPr2, diisopropylamido)", "ωB97M-V": 268.0, "PBE0-D3(BJ)": 257.2, "r²SCAN-D4": 250.8, "ωB97M(2)": 269.5, "CCSD(T)": 265.2}, {"member": "ZnCl(OEt) (X = OEt, ethoxo)", "ωB97M-V": 250.3, "PBE0-D3(BJ)": 243.2, "r²SCAN-D4": 231.2, "ωB97M(2)": 250.9, "CCSD(T)": 252.1}, {"member": "ZnCl(OiPr) (X = OiPr, isopropoxo)", "ωB97M-V": 249.4, "PBE0-D3(BJ)": 242.6, "r²SCAN-D4": 227.3, "ωB97M(2)": 248.5, "CCSD(T)": 252.9}, {"member": "ZnCl(OtBu) (X = OtBu, tert-butoxo)", "ωB97M-V": 244.0, "PBE0-D3(BJ)": 235.3, "r²SCAN-D4": 218.1, "ωB97M(2)": 242.6, "CCSD(T)": 249.9}, {"member": "ZnCl(StBu) (X = StBu, tert-butanethiolato)", "ωB97M-V": 222.3, "PBE0-D3(BJ)": 206.8, "r²SCAN-D4": 187.0, "ωB97M(2)": 229.5, "CCSD(T)": 233.6}], "agreement": {"margin": 4.0, "all methods": {"on_each_member's_sign": {"agree": 10, "disagree": 0}, "on_each_pair's_order": {"agree": 29, "disagree": 0, "too_close_to_tell": 16}}, "PBE0-D3(BJ) against ωB97M-V": {"on_each_member's_sign": {"agree": 10, "disagree": 0}, "on_each_pair's_order": {"agree": 32, "disagree": 0, "too_close_to_tell": 13}, "mean_difference": -13.2, "mean_absolute_difference_as_percent_of_the_mean_size": 5.0, "mean_absolute_difference_in_changes_between_members_as_percent_of_their_mean_size": 24.7}, "r²SCAN-D4 against ωB97M-V": {"on_each_member's_sign": {"agree": 10, "disagree": 0}, "on_each_pair's_order": {"agree": 31, "disagree": 0, "too_close_to_tell": 14}, "mean_difference": -24.2, "mean_absolute_difference_as_percent_of_the_mean_size": 9.2, "mean_absolute_difference_in_changes_between_members_as_percent_of_their_mean_size": 26.2}, "ωB97M(2) against ωB97M-V": {"on_each_member's_sign": {"agree": 10, "disagree": 0}, "on_each_pair's_order": {"agree": 36, "disagree": 0, "too_close_to_tell": 9}, "mean_difference": 1.03, "mean_absolute_difference_as_percent_of_the_mean_size": 0.6, "mean_absolute_difference_in_changes_between_members_as_percent_of_their_mean_size": 11.6}, "CCSD(T) against ωB97M-V": {"on_each_member's_sign": {"agree": 10, "disagree": 0}, "on_each_pair's_order": {"agree": 34, "disagree": 0, "too_close_to_tell": 11}, "mean_difference": -0.01, "mean_absolute_difference_as_percent_of_the_mean_size": 1.7, "mean_absolute_difference_in_changes_between_members_as_percent_of_their_mean_size": 29.0}}}]}